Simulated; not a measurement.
{"formula": "Sr2GaSi3", "space_group": "Fmmm", "property": "orbital make-up of the electronic states", "method": {"name": "r²SCAN, with Löwdin's projections of the states", "program": "our DFT code", "known_error": "In our tests on 61 crystals, our DFT code and VASP agreed within 0.05 eV on a centre and 1 point on a share nine times in ten, but another choice of orbitals often changes a share by 10 to 60% of itself, and typically moves a centre by 0.1 eV, or by 0.3 for an early metal's d and 0.7 for a metal's p."}, "notes": ["Our DFT code projects the states on free atoms' orbitals, made orthogonal by Löwdin's method, and our own script averages over energy, so counts and shares are approximate.", "A shell's centre is the mean energy of the middle 80% of its filled states, over all its element's atoms, and its marks are the means around their 10% and 90% points. Its count includes its share of the bonds, so a formally empty shell has one too.", "Energies are from the Fermi level, and states are counted down to −17 eV. A shell may have gaps between its marks, so its centre is a mean and needn't be a level. Weight in a distant band can pull a mark far out, and the centre too.", "Densities of states are of both spins, and are converged to about 5%, except beside narrow peaks and in dips. Those at the Fermi level are averaged over about 0.1 eV, so beside a steep edge they take in its tail.", "The rest of the states lies in shells that aren't named, such as most elements' outer s, or in no orbital, as between the atoms. Most metals' empty p shells aren't projected on, so their neighbours' counts and shares take in part of that weight.", "The empty d shell of Sr is projected on for the shares, and not for the counts.", "The d shell of Sr is wide enough to take in part of the neighbours' states, so its weight at the Fermi level can be too high."], "values": {"filled_shells": {"Ga 4s": {"electrons_per_atom": 1.1, "centre_eV": -7.89, "lower_mark_eV": -10.7, "upper_mark_eV": -3.5}, "Ga 4p": {"electrons_per_atom": 2.7, "centre_eV": -3.43, "lower_mark_eV": -8.7, "upper_mark_eV": -0.7}, "Si 3p": {"electrons_per_atom": 3.3, "centre_eV": -3.76, "lower_mark_eV": -8.1, "upper_mark_eV": -1.2}}, "states_at_the_fermi_level_per_eV_per_atom": 0.44, "mean_states_per_eV_per_atom_in_ranges_from_the_fermi_level": {"−1.5 to 0 eV": 0.3, "−0.3 to 0 eV": 0.38, "0 to 0.3 eV": 0.48, "0 to 1.5 eV": 0.47}, "shares_at_the_fermi_level_percent": {"Sr 4d": 39, "Si 3p": 27, "Ga 4p": 10, "Ga 4s": 4, "the rest": 20}, "states_at_the_fermi_level_per_eV_per_atom_of_its_element": {"Sr 4d": 0.51, "Ga 4s": 0.1, "Ga 4p": 0.26, "Si 3p": 0.23}}, "structure": {"cell": {"a": 8.243, "b": 9.431, "c": 14.284}, "sites": [["Sr", "8f", 0.25, 0.25, 0.25], ["Sr", "8h", 0, 0.2476, 0], ["Ga", "8i", 0, 0, 0.3335], ["Si", "8i", 0, 0, 0.1649], ["Si", "16n", 0.2474, 0, 0.0824]], "relaxed_in": "r²SCAN", "starting_structure": "a calculated one from the Alexandria database"}, "ground_state": {"method": "r²SCAN", "program": "our DFT code", "energy_above_hull_meV_per_atom": 30, "magnetic_order": "none"}, "notes_on_the_results": {"notes": ["Within 1.5 eV of the Fermi level the density of states, per eV and atom and averaged over about 0.1 eV, is highest (0.53) at +0.45 eV. Within 1.5 eV of the Fermi level it is lowest (0.22) at the lower end of that range."]}, "run_times": {"this_property": ["Our DFT code, r²SCAN single point with density of states, 2 runs (12 atoms, 6×6×6 k-mesh, 12×12×12 k-mesh for the density of states): 29 to 32 s each on 16 vCPUs (AMD EPYC).", "Of these, the runs added for the analysis of the shells (methods run: r²SCAN) used 8.5 vCPU-minutes.", "Of these, the runs added for the analysis of the Fermi level (methods run: r²SCAN) used 7.7 vCPU-minutes.", "A calculation may also rest on runs that weren't added for it."]}}